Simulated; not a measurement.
{"formula": "CoIr", "space_group": "P-6m2", "property": "magnetic moments under pressure", "method": {"name": "r²SCAN, from cells of slightly less and more volume with the shape and atoms relaxed, at 0 K", "program": "dft", "known_error": "In our tests of r²SCAN on three strongly magnetic metals, the net moment's fall with pressure was within 12% of the measured one in two of them, but three times too small in YFe₂, and in 29 crystals whose d ln m/d ln V was 1 or more, another meta-GGA found no magnetic order in half, and typically differed by a factor of two in the rest."}, "notes": ["The values leave out spin–orbit coupling.", "The remaining notes are on the crystal's structure and ground state.", "r²SCAN puts the magnetic metals Cr, Fe and Co too low in energy beside many of their compounds, so one that has been made can seem unstable, most of all where that element is among its competing phases.", "r²SCAN can give a metal moments that are too large, or that the real one lacks, and can choose the wrong order."], "structure": {"cell": {"a": 2.668, "c": 4.183}, "sites": [["Co", "1a", 0, 0, 0], ["Ir", "1d", "1/3", "2/3", 0.5]], "relaxed_in": "r²SCAN", "starting_structure": "a calculated one from the Materials Project"}, "values": {"log_moment_slope_with_log_volume": 0.56, "hydrostatic_bulk_modulus_GPa": 286}, "ground_state": {"method": "r²SCAN", "program": "dft", "energy_above_hull_meV_per_atom": 11, "magnetic_order": "ferromagnetic"}, "notes_on_the_results": {"notes": ["With 2% less and more volume (steps of 0.02 in ln V), and the shape and atoms relaxed, in the same magnetic order, the pressure changes by +5.99 and −5.46 GPa, which is a bulk modulus of 286 GPa. Each 1% of volume changes a by 0.33% and c by 0.35%.", "The integral of the spin density's size, which is 1.47 μB per atom, changes by −1.19% when squeezed and by +1.04% when stretched, so d ln m/d ln V is 0.56. The net moment changes by −0.026 and +0.022 μB per formula unit."]}, "run_times": {"this_property": ["r²SCAN relaxation in a fixed cell, 5 runs (2 atoms, 10,000 k-points, spin-polarised, 1 step): 11 to 18 s each on 16 vCPUs (AMD EPYC), summing to 68 s."]}}